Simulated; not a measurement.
{"formula": "Na2SO4", "space_group": "Fddd", "property": "lattice thermal conductivity", "of": {"temperature_K": 600}, "method": {"name": "the phonons' Boltzmann equation with three-phonon, four-phonon and isotope scattering, and wave-like tunnelling between branches, on forces from r²SCAN", "program": "The DFT code, phono3py 4.13 and FourPhonon 1.3, with our own scripts for the force constants", "known_error": "In our tests near 300 K, some in PBEsol, crystals that were too anharmonic for this method or had imaginary modes came out at 0.3 to 4 times the measured value."}, "notes": ["Wavevectors q are in the reciprocal axes of the conventional cell.", "The remaining notes are on the crystal's structure and ground state.", "The gap in r²SCAN is typically 20 to 30% too narrow, by our tests."], "caution": "Some of these results are doubtful; see the notes after them.", "structure": {"origin_choice": 2, "cell": {"a": 5.855, "b": 9.73, "c": 12.268}, "sites": [["Na", "16f", 0.125, 0.4401, 0.125], ["S", "8a", 0.125, 0.125, 0.125], ["O", "32h", 0.0213, 0.285, 0.4433]], "relaxed_in": "r²SCAN", "starting_structure": "a measured one from the Crystallography Open Database"}, "values": {"conductivity_W_per_m_K": null}, "ground_state": {"method": "r²SCAN", "program": "dft", "energy_above_hull_meV_per_atom": 0, "magnetic_order": "none"}, "notes_on_the_results": {"notes": ["The conductivity isn't settled, since the calculation gives its phonons a mean width of 13.5% of their frequencies, which is too wide for the method, whose limit is 8%. That width may be the method's error, since the crystal has stiff bonds, with phonons up to 1200 cm⁻¹, and where such bonds swing, as in a molecular ion, this method can overstate four-phonon scattering. Without four-phonon scattering, whose calculated rates are unsure once they are so high, the mean width would be 4.5%. The fitted force constants give no imaginary phonon.", "The solution itself came to 1.14 W/(m K), as a mean over directions. That and the figures below may be far off, and count as no values. In our tests, crystals that were too anharmonic mostly came out at 0.4 to 0.9 times their measured conductivities, but CuI at 4 times. The force constants were fitted to the forces in 100 randomly displaced supercells, with Born charges found by perturbation theory with r²SCAN.", "By direction, the solution came to 1.03 W/(m K) along a, 1.10 along b and 1.30 along c.", "The heat capacity is 2.92 MJ/(m³ K). In displacements as large as classical thermal motion's, the cubic forces are 20% of the harmonic ones. The strongest bonds set that figure, which says little of a loosely held atom. Over all the modes, most of which carry little heat, the phonons' widths are on average 13.5% of their frequencies, and would be 4.5% without four-phonon scattering. Four-phonon collisions make 40% of the scattering of those that carry the heat.", "Half of the heat is carried by phonons below 64 cm⁻¹, and nine tenths below 181, in a spectrum that reaches 1200 and whose widest gap runs from 642 to 983. Half is carried by free paths of over 3.4 nm, in modes that hold 0.84% of the heat capacity. Half is carried by phonons that are faster than 2.6 km/s, and half by those that live longer than 1.1 ps. These medians follow whichever modes still carry the heat, so more scattering can raise them.", "By frequency, in steps of 50 cm⁻¹ from zero, the shares of the heat are 37, 37, 12, 6, 3 and 1%, with 4% above 300. By branch, counted from the lowest at each wavevector, the first 6 carry 28, 24, 21, 2, 2 and 2%, and the other 36 together 21%.", "These are the 8 modes with the largest shares of the heat on this mesh of 540 wavevectors, each with its number of equivalent wavevectors, its frequency, speed and lifetime, and their joint share: branch 3 at q = (0, 1/5, 0), ×2, 35 cm⁻¹, 5.0 km/s, 4.4 ps, 2.9%; branch 2 at q = (0, 1/5, 1/3), ×4, 39 cm⁻¹, 3.9 km/s, 2.8 ps, 2.4%; branch 3 at q = (1/9, 1/5, 1/3), ×8, 69 cm⁻¹, 5.1 km/s, 0.95 ps, 2.3%; branch 1 at q = (1/9, 0, 0), ×2, 18 cm⁻¹, 2.7 km/s, 13 ps, 2.2%; branch 3 at q = (1/9, 0, 1/3), ×4, 64 cm⁻¹, 5.5 km/s, 1.3 ps, 2.1%; branch 3 at q = (0, 0, 1/3), ×2, 60 cm⁻¹, 6.4 km/s, 1.4 ps, 2.1%; branch 3 at q = (0, 1/5, 1/3), ×4, 64 cm⁻¹, 5.9 km/s, 1.1 ps, 2.1%; branch 1 at q = (1/9, 1/5, 1/3), ×8, 38 cm⁻¹, 3.0 km/s, 2.5 ps, 2.1%. The modes nearest Γ also stand for the longer waves that the mesh misses, so their shares, and those of the lowest frequencies, depend on the mesh. The four-phonon rates are sampled at random, so the lifetime and share of a mode that is scattered mostly that way can be far off.", "It would be 56% higher without four-phonon scattering, the same with one isotope of each element, and 1% higher by relaxation times. Tunnelling between modes gives 52% of it, or 0.59 W/(m K), which is left out of the shares of the heat above. Our own correction for the longest sound waves, which phono3py's mesh samples poorly, gives 7% of the conductivity. In grains of 100 nm, whose walls scatter every phonon, it is 1.10 W/(m K), or 96% as much. Of the heat in those grains, tunnelling aside, half is carried below 64 cm⁻¹ and nine tenths below 188, and the lowest three branches carry 70%. With the bulk crystal's tunnelling, the conductivity within such a grain is 0.99 W/(m K) along a, 1.05 along b and 1.26 along c. Tunnelling isn't calculated again for the mean values without four-phonon scattering, with one isotope of each element and in grains, but is held at 0.59 W/(m K).", "By the fitted force constants, the lowest optical mode at Γ is 86 cm⁻¹, moving the atoms mostly along a, with 43% of its kinetic energy on O, 43% on Na and 14% on S; and the lowest mode of the waves that double the cell, at the zone-boundary point q = (0, 0, 1), is 56 cm⁻¹, with 41% of its kinetic energy on O, 38% on Na and 21% on S.", "At 600 K its phonons are strongly damped. Heat then also shifts their frequencies, which is left out, and can change the value by a third or more. The widths and the four-phonon share may be too high, and the conductivity too low, since the crystal has stiff bonds, with phonons up to 1200 cm⁻¹, and where such bonds swing, as in a molecular ion, this method can overstate four-phonon scattering.", "A separate calculation of its harmonic spectrum, by frozen waves, found no imaginary mode at its own wavevectors."]}, "run_times": {"this_property": ["Drawing of randomly displaced supercells: 2 s on 4 vCPUs (AMD EPYC).", "r²SCAN single point, 64 runs: from 9 s (56 atoms, 2×2×2 k-mesh) to 17 s (70 atoms, 2×2×2 k-mesh) on 16 vCPUs (AMD EPYC), summing to 12 min.", "r²SCAN single point, 40 runs: from 10 s (42 atoms, 6 k-points) to 23 s (56 atoms, 6 k-points) on 4 vCPUs (AMD EPYC), summing to 12 min.", "r²SCAN DFPT permittivity and Born charges with their ground state (14 atoms, 63 k-points, further k-points of its own for the field's response): 9 s on 16 vCPUs (AMD EPYC).", "phono3py and FourPhonon, phonon Boltzmann transport with three-phonon scattering and randomly sampled four-phonon processes, after a fit of force constants to given forces (14 atoms, 540 three-phonon q-points): 4.4 min on 16 vCPUs (Intel Xeon).", "Together these used 5.1 vCPU-hours."]}}